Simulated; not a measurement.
{"formula": "V3Cr3Ge2", "space_group": "R32", "property": "magnetic moments under pressure", "method": {"name": "r²SCAN, from cells of slightly less and more volume with the shape and atoms relaxed, at 0 K", "program": "dft", "known_error": "In our tests of r²SCAN on three strongly magnetic metals, the net moment's fall with pressure was within 12% of the measured one in two of them, but three times too small in YFe₂, and in 29 crystals whose d ln m/d ln V was 1 or more, another meta-GGA found no magnetic order in half, and typically differed by a factor of two in the rest."}, "notes": ["The remaining notes are on the crystal's structure and ground state.", "r²SCAN puts the magnetic metals Cr, Fe and Co too low in energy beside many of their compounds, so one that has been made can seem unstable, most of all where that element is among its competing phases."], "caution": "The crystal's structure or ground state is in some doubt; see the notes after the results.", "values": {"log_moment_slope_with_log_volume": null, "hydrostatic_bulk_modulus_GPa": 110}, "structure": {"cell": {"a": 6.563, "c": 8.074}, "sites": [["V", "9d", 0.751, 0, 0], ["Cr", "9e", 0.2505, 0, 0.5], ["Ge", "6c", 0, 0, 0.2522]], "relaxed_in": "r²SCAN", "starting_structure": "a calculated one, made by putting other elements into a structure from the Materials Project or the Crystallography Open Database and relaxing it with the learned potential PET-OMat"}, "ground_state": {"method": "r²SCAN", "program": "dft", "energy_above_hull_meV_per_atom": 41, "magnetic_order": "ferrimagnetic", "kind_of_order_is_decided_in_this_method": false}, "notes_on_the_results": {"notes": ["With 2% less and more volume (steps of 0.02 in ln V), and the shape and atoms relaxed, in the same magnetic order, the pressure changes by +2.16 and −2.25 GPa, which is a bulk modulus of 110 GPa. Each 1% of volume changes a by 0.30% and c by 0.39%.", "The moments are lost when squeezed, so no slope is given. From the squeezed cell to the stretched one, the integral of the spin density's size is 0.000, 0.601 and 0.826 μB per atom.", "The remaining notes are on the crystal's structure and ground state.", "The magnetic order is undecided, since the lowest states are too close to rank with confidence. DFT often gives a metal weak moments that the real one lacks, so this one's may not be real."]}, "run_times": {"this_property": ["r²SCAN relaxation in a fixed cell, 9 runs (8 atoms, 864 k-points, spin-polarised): from 21 s (2 steps) to 55 s (4 steps) on 16 vCPUs (AMD EPYC), summing to 5.9 min."]}}